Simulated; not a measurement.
{"formula": "MgV2O6", "space_group": "C2/m", "property": "infrared spectrum", "method": {"name": "r²SCAN, from the harmonic vibrations at Γ and the Born charges", "program": "dft", "known_error": "In our tests of r²SCAN on 200 measured infrared and Raman lines of 41 crystals, half of the frequencies were within 1.6% and nine in ten within 7%, soft ones worst, but no intensity was compared with a measurement."}, "notes": ["By symmetry, the optical modes are 8Ag + 4Bg, seen in Raman spectra alone; and 4Au + 8Bu, seen in infrared spectra alone.", "Only a few kinds of bond are examined in naming a mode's motion, so it may also stretch others.", "The lines are at their harmonic, transverse frequencies. Stability away from Γ wasn't calculated. Intensities are areas, averaged over directions and for a mole of the formula as it's written. A relative one has the largest as 100, and is null where symmetry forbids the line. Brackets give the direction of the field that is absorbed. Only the main shares of the kinetic energy are given.", "The remaining notes are on the crystal's structure and ground state.", "A real form can lie above another if it is made at high pressure or temperature. DFT can also misrank two forms, as r²SCAN puts rutile above anatase, and hcp Co above bcc.", "In our tests on thirteen oxides of pentavalent V, the gap in r²SCAN was from 13% narrower than the measured one to 30% wider, and more often wider."], "caution": "The crystal's structure or ground state is in some doubt; see the notes after the results.", "values": {"infrared_active_lines": 12, "strongest_line_cm-1": 536, "its_intensity_km_per_mol": 4757, "total_intensity_km_per_mol": 10932, "highest_polar_longitudinal_frequency_cm-1": 1014, "lines": [{"frequency_cm-1": 158, "symmetry": "Ag", "relative_intensity": null, "raman_active": true, "kinetic_energy": "V 55%, O 45%"}, {"frequency_cm-1": 180, "symmetry": "Au (∥ b)", "relative_intensity": 0, "raman_active": false, "kinetic_energy": "Mg 79%"}, {"frequency_cm-1": 182, "symmetry": "Bg", "relative_intensity": null, "raman_active": true, "kinetic_energy": "V 73%, O 27%"}, {"frequency_cm-1": 203, "symmetry": "Ag", "relative_intensity": null, "raman_active": true, "kinetic_energy": "O 79%, V 21%"}, {"frequency_cm-1": 212, "symmetry": "Bu (⊥ b)", "relative_intensity": 12, "raman_active": false, "kinetic_energy": "O 70%, Mg 26%"}, {"frequency_cm-1": 228, "symmetry": "Bu (⊥ b)", "relative_intensity": 7, "raman_active": false, "kinetic_energy": "Mg 67%, O 30%"}, {"frequency_cm-1": 278, "symmetry": "Bg", "relative_intensity": null, "raman_active": true, "kinetic_energy": "O 99%"}, {"frequency_cm-1": 283, "symmetry": "Ag", "relative_intensity": null, "raman_active": true, "kinetic_energy": "O 68%, V 32%"}, {"frequency_cm-1": 295, "symmetry": "Au (∥ b)", "relative_intensity": 12, "raman_active": false, "kinetic_energy": "O 82%, V 18%"}, {"frequency_cm-1": 304, "symmetry": "Bu (⊥ b)", "relative_intensity": 4, "raman_active": false, "kinetic_energy": "O 70%, Mg 21%"}, {"frequency_cm-1": 325, "symmetry": "Bg", "relative_intensity": null, "raman_active": true, "kinetic_energy": "O 78%, V 22%"}, {"frequency_cm-1": 335, "symmetry": "Au (∥ b)", "relative_intensity": 9, "raman_active": false, "kinetic_energy": "O 83%"}, {"frequency_cm-1": 335, "symmetry": "Ag", "relative_intensity": null, "raman_active": true, "kinetic_energy": "O 82%, V 18%"}, {"frequency_cm-1": 379, "symmetry": "Bu (⊥ b)", "relative_intensity": 1, "raman_active": false, "kinetic_energy": "O 69%, V 21%"}, {"frequency_cm-1": 419, "symmetry": "Bu (⊥ b)", "relative_intensity": 9, "raman_active": false, "kinetic_energy": "O 53%, Mg 45%"}, {"frequency_cm-1": 447, "symmetry": "Ag", "relative_intensity": null, "raman_active": true, "kinetic_energy": "O 85%, V 15%"}, {"frequency_cm-1": 530, "symmetry": "Ag", "relative_intensity": null, "raman_active": true, "kinetic_energy": "O 89%"}, {"frequency_cm-1": 536, "symmetry": "Au (∥ b)", "relative_intensity": 100, "raman_active": false, "kinetic_energy": "O 84%, V 16%", "motion": "stretches V–O"}, {"frequency_cm-1": 549, "symmetry": "Bu (⊥ b)", "relative_intensity": 4, "raman_active": false, "kinetic_energy": "O 66%, V 26%"}, {"frequency_cm-1": 733, "symmetry": "Bg", "relative_intensity": null, "raman_active": true, "kinetic_energy": "O 95%", "motion": "stretches V–O"}, {"frequency_cm-1": 837, "symmetry": "Bu (⊥ b)", "relative_intensity": 44, "raman_active": false, "kinetic_energy": "O 73%, V 27%", "motion": "stretches V–O"}, {"frequency_cm-1": 862, "symmetry": "Ag", "relative_intensity": null, "raman_active": true, "kinetic_energy": "O 70%, V 30%", "motion": "stretches V–O"}, {"frequency_cm-1": 907, "symmetry": "Bu (⊥ b)", "relative_intensity": 27, "raman_active": false, "kinetic_energy": "O 84%, V 16%", "motion": "stretches V–O"}, {"frequency_cm-1": 962, "symmetry": "Ag", "relative_intensity": null, "raman_active": true, "kinetic_energy": "O 83%, V 17%", "motion": "stretches V–O"}]}, "structure": {"cell": {"a": 9.327, "b": 3.439, "c": 6.785, "beta": 111.56}, "sites": [["Mg", "2a", 0, 0, 0], ["V", "4i", 0.1953, 0, 0.6597], ["O", "4i", 0.0418, 0, 0.7268], ["O", "4i", 0.3084, 0, 0.4363], ["O", "4i", 0.3489, 0, 0.8853]], "relaxed_in": "r²SCAN", "starting_structure": "a calculated one from the Open Quantum Materials Database"}, "measured": ["The measured highest Raman-active phonon that isn't an LO mode is 925 cm⁻¹, by Raman spectroscopy, on a powder (Vasić et al., Nanomaterials, 2022).", "A measured frequency includes anharmonicity, which a harmonic one leaves out, and a mode that the measurement doesn't see can lie higher."], "ground_state": {"method": "r²SCAN", "program": "dft", "energy_above_hull_meV_per_atom": 13, "magnetic_order": "none"}, "notes_on_the_results": {"notes": ["The Born charges, as means over directions and each element's atoms, are 2.66 for Mg, 4.82 for V and −2.05 for O. A line's dipole needn't follow from the mean Born charges, since their principal values run from 3.22 to 6.55 for V and from −5.48 to −0.73 for O.", "The remaining notes are on the crystal's structure and ground state.", "The crystal's relaxation began in space group P-1 with 9 atoms in the primitive cell, and ended within 0.03 Å of the higher symmetry of space group C2/m.", "The crystal lies 13 meV per atom above another structure of this formula, one built by analogy with a form of NiV₂O₆, in space group C2/c."]}, "run_times": {"this_property": ["r²SCAN DFPT Γ-point phonons, permittivity and Born charges with their ground state (9 atoms, 108 k-points, further k-points of its own for the field's response): 21 s on 16 vCPUs (Intel Xeon)."]}}